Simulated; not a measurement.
{"formula": "Y2SiO5", "space_group": "C2/c", "property": "point defect", "of": {"defect": "Cl on O's site", "site": ["O", "8f", 0.0898, 0.4978, 0.1415]}, "method": {"name": "r²SCAN supercell at one k-point, searched from several starting structures in PBEsol, corrected for its size, and set against HSE06's band edges, with the energies of the states that are stable or nearly so from a larger supercell of 192 atoms", "program": "VASP 6.6.1, with our DFT code for the band edges and the permittivity, and pydefect 0.10.1 for the correction", "known_error": "Twenty donors' levels were 0.15 eV from measured ones on average, but the seven deeper than 0.1 eV were 0.4 off and the worst 1.4; formation energies were 0.5 eV off for Schottky and Frenkel pairs, nearly all in halides, and a like calculation of neutral oxygen vacancies was 0.8 eV off; those tests had no larger supercell."}, "notes": ["The remaining notes are on the crystal's structure and ground state.", "The gap in r²SCAN is typically 20 to 30% too narrow, by our tests."], "structure": {"cell": {"a": 14.431, "b": 6.739, "c": 10.426, "beta": 122.2}, "sites": [["Y", "8f", 0.0367, 0.2446, 0.4653], ["Y", "8f", 0.1416, 0.1234, 0.8352], ["Si", "8f", 0.1814, 0.4094, 0.3075], ["O", "8f", 0.0178, 0.0954, 0.8974], ["O", "8f", 0.0898, 0.4978, 0.1415], ["O", "8f", 0.1191, 0.2133, 0.3206], ["O", "8f", 0.2036, 0.1466, 0.6751], ["O", "8f", 0.2005, 0.4319, 0.9371]], "relaxed_in": "r²SCAN", "starting_structure": "a measured one from the Crystallography Open Database"}, "values": {"host_band_gap_eV": 6.51, "stable_charges": [1, -1], "transition_levels": [{"charges": "+1/-1", "above_valence_band_eV": 4.65, "below_conduction_band_eV": 1.86}], "formation_energy_with_fermi_level_at_valence_band_top_eV": {"+1": -1.52, "0": 3.46, "-1": 7.78}, "formation_energy_with_fermi_level_in_mid_gap_eV": 1.73, "growth_for_these_energies": {"favours_the_defect": "most", "chemical_potentials_from_elements_at_0_K_eV": {"Cl": -2.87, "O": -4.78}, "in_equilibrium_with": ["elemental Si", "solid YOCl from the Materials Project", "solid Y₃Si₂O₈Cl from the Materials Project"]}, "capture_of_a_carrier": {"charge_before": -1, "captures": "hole", "zero_phonon_line_eV": 4.32, "relaxation_energy_eV": 1.55, "mean_phonon_energy_meV": 63, "huang_rhys_factor": 24.5, "classical_barrier_to_nonradiative_capture_eV": 1.24, "emission_peak_if_radiative_eV": 2.77, "emission_width_at_300_K_eV": 0.8}}, "ground_state": {"method": "r²SCAN", "program": "our DFT code", "energy_above_hull_meV_per_atom": 0, "magnetic_order": "none"}, "notes_on_the_results": {"notes": ["Charges from +1 to −1 were calculated, in a supercell of 96 atoms whose images lie 10.4 Å apart. There, at one mean-value k-point, away from Γ, VASP relaxed 32 defect structures with PBEsol, and then, with r²SCAN, the best at each charge that the defect held. A relaxation stops, often at its first step in the second functional, once it is predicted to gain under 4 meV more in the first or 8 meV in the second, and that gain is counted. One that runs out of steps may have up to 50 meV left. The size correction (after Kumagai and Oba) uses a static permittivity of 10.0 to 12.0 by axis. Each of three sites of O had its own search through the charges. The numbers here are for the site O2, on which the defect costs least in r²SCAN, to within 0.05 eV, at a charge of −1. Of the five sites that O has, only three were calculated.", "Aligned by the mean electrostatic potential, HSE06's valence-band top lies 0.76 eV below r²SCAN's, and its conduction-band bottom 0.29 eV above r²SCAN's, whose gap is 5.45 eV with the supercell's settings. Unless it is said below, a deep level stays put while those edges move, so its depth changes by that edge's shift.", "With r²SCAN, VASP also relaxed the states that are stable or nearly so in a larger supercell, of 192 atoms whose images lie 13.5 Å apart, and corrected them likewise. That changed their energies by −0.01 eV at +1, −0.06 eV at 0 and 0.00 eV at −1. The results include those changes, while the structures, the relaxation that follows a capture and any other state's energy are the first cell's. Counting from the valence-band top, the first cell alone gave (+1/−1) at 4.65 eV.", "The level (+1/−1) takes more than one electron at once (negative U), and there the charge 0 lies 0.33 eV higher.", "At a charge of +1, it has 1 Si at 2.13 Å and 2 Y at 2.65 to 2.69 Å, where O had 1 Si at 1.63 Å and 2 Y at 2.31 to 2.34 Å, and lies 0.6 Å off the site. At a charge of −1, it has 5 Y at 2.73 to 3.31 Å, 2 Si at 2.73 to 2.87 Å and 8 O at 2.73 to 3.15 Å, where O had 1 Si at 1.63 Å, 2 Y at 2.31 to 2.34 Å and 3 O at 2.55 to 2.70 Å, and lies 2.0 Å off the site.", "At a charge of −1 the defect can capture a hole from the valence-band top, which frees 4.32 eV. The atoms then move, by 4.8 amu^½ Å in mass-weighted distance, and give 1.55 eV to phonons, so the emission peaks at 2.77 eV. Of that relaxation, 0.38 eV is the correction for the cell's size, mostly for the ions' polarisation beyond it. The motion and its forces are only those within the cell. By the forces that set off that motion, the phonons' mean energy is 63 meV, and so the Huang–Rhys factor is 25. That makes the band 0.74 eV wide at half its height in the cold, and 0.80 eV at 300 K. The two states' parabolas cross 1.2 eV up, which is the classical barrier to capture without light. Any error in HSE06's gap passes into these energies. This capture is at the level (0/−1), 4.32 eV above the valence-band top and 2.19 eV below the conduction-band bottom. That isn't among the levels above, since the state at a charge of 0 misses being stable by 0.33 eV where it comes nearest. In that state, with one unpaired electron and 37% of the atoms' spin on one Si, it has 2 Si at 2.59 to 3.06 Å, 5 Y at 2.66 to 3.49 Å and 8 O at 2.66 to 3.11 Å, where O had 1 Si at 1.63 Å, 2 Y at 2.31 to 2.34 Å and 3 O at 2.55 to 2.70 Å, and lies 1.6 Å off the site. Stiff modes rule the phonons' mean energy, so the Huang–Rhys factor is a lower bound. The hole is taken from its band's edge, though by this method it first traps itself in this crystal, by 0.97 eV, which would lower the zero-phonon line by as much. In our tests in GaN, this method's emission peaks were 0.15 to 0.9 eV too low.", "The levels on the other sites are only for information, and are from r²SCAN's energies in the first supercell, counted from HSE06's valence-band top. On O1 it costs 1.39 eV less in mid-gap, and has (+1/0) at 5.57 eV; (0/−1) unsettled at 6.38 eV. On O3 it costs 0.13 eV less in mid-gap, and has (+1/−1) at 5.45 eV.", "Cl₂ and O₂ are taken as no richer than at 1000 K and 1 bar, and all else is at 0 K. With the Fermi level less than 1.52 eV above the valence-band top its energy is below zero, so it would form until it had pushed the Fermi level back.", "At a charge of −1 it has moved so far that it is really an interstitial beside a vacancy. Only the nearest neighbours are listed, so longer bonds may be left out. An element's sites are numbered in the order in which the structure lists them. HSE06 often makes so wide a gap too narrow, by a few tenths of an eV or, in the widest, by over 2 eV, so levels may lie further from one edge or both than is given, and one just inside the true gap may be missed. The edges' error also passes into the formation energies of charged states, and of those with a shallow or localised carrier."]}, "run_times": {"this_property": ["Our DFT code, r²SCAN single point (32 atoms, 30 k-points): 17 s on 4 vCPUs (Intel Xeon 6975P-C).", "Our DFT code, HSE06 single point with band energies (32 atoms, 16 k-points, bands at 4 k-points): 2.1 min on 16 vCPUs (AMD EPYC).", "Our DFT code, r²SCAN single point with band energies (32 atoms, 60 k-points, bands at 4 k-points): 10 s on 16 vCPUs (AMD EPYC).", "Our DFT code, r²SCAN DFPT Γ-point phonons, permittivity and Born charges with their ground state (32 atoms, 30 k-points, further k-points of its own for the field's response): 86 s on 16 vCPUs (AMD EPYC).", "pydefect, finite-size charge corrections, 49 runs: 1 to 7 s each on 4 vCPUs, summing to 2.1 min.", "Its runs, timed or not, include those on the perfect crystal, and any on an element, but not those behind its hull of competing phases."]}}